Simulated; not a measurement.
{"formula": "SrMg", "space_group": "C2/m", "property": "plasma frequency and Fermi velocity", "method": {"name": "r²SCAN", "program": "The DFT code and BoltzTraP2 26.3.1", "known_error": "In our tests on 28 metals, its plasma frequencies missed the measured ones by 13% in the median and were mostly too high, most of all in the magnets Fe and FeSn, at 1.7 and 2.6 times the measured."}, "notes": ["BoltzTraP2 interpolated the bands from 3007 irreducible k-points. The sums over the Fermi surface are at 300 K, without spin–orbit coupling. The plasma frequency is Drude's, unscreened. All electrons are taken to have one mean free path λ, which isn't calculated. Correlations that make electrons heavier are left out."], "structure": {"cell": {"a": 13.232, "b": 3.976, "c": 6.094, "beta": 112.66}, "sites": [["Sr", "4i", 0.1017, 0, 0.3341], ["Mg", "4i", 0.3447, 0, 0.1207]], "relaxed_in": "r²SCAN", "starting_structure": "a calculated one from the Materials Project"}, "values": {"plasma_frequency_eV": 3.96, "rms_fermi_velocity_1e5_m_per_s": 5.6, "resistivity_times_mean_free_path_1e-16_ohm_m2": 19.0, "lowest_plasma_frequency_eV": 3.63, "highest_plasma_frequency_eV": 4.22, "resistivity_times_mean_free_path_along_best_axis_1e-16_ohm_m2": 17.9, "resistivity_times_mean_free_path_along_worst_axis_1e-16_ohm_m2": 20.1}, "ground_state": {"method": "r²SCAN", "program": "dft", "energy_above_hull_meV_per_atom": 65, "magnetic_order": "none"}, "notes_on_the_results": {"notes": ["The plasma frequency is 4.22 eV along b, 4.02 at 5° from the normal to the bc plane and 3.63 at 5° from c, with a root mean square of 3.96. On their own k-mesh, these sums have 0.71 states per eV and atom at the Fermi level.", "The resistivity times λ is 17.9 × 10⁻¹⁶ Ω m² along b, 19.2 at 8° from the normal to the bc plane and 20.1 at 8° from c, with a harmonic mean of 19.0.", "The remaining notes are on the crystal's structure and ground state.", "Another structure of this formula, in space group Pm-3m, lies 28 meV per atom below the crystal."]}, "run_times": {"this_property": ["r²SCAN single point with band energies (4 atoms, 320 k-points, bands at 146 k-points): 11 s on 4 vCPUs (Intel Xeon).", "r²SCAN single point with band energies, 6 runs (4 atoms, 320 k-points): from 6 s (bands at 320 k-points) to 25 s (bands at 3,007 k-points) on 16 vCPUs, summing to 60 s.", "BoltzTraP2, band interpolation and Boltzmann transport, 4 runs (4 atoms, 4 bands): from 5 s (146 irreducible k-points) to 47 s (3,007 irreducible k-points) on 4 vCPUs (AMD EPYC), summing to 64 s.", "Together these used 21 vCPU-minutes."]}}